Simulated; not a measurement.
{"guest": "Pd", "face": "Mo(321)", "about": "Pd in place of Mo, from the face inwards. That bears on whether it gathers at the face of a growing film of Mo, or is buried in it. The face was cut from the crystal with a = 3.15 Å. It has narrow (110) terraces, between close-packed steps.", "method": "Plane-wave PAW DFT in VASP 6.6.1, with its usual datasets at 450 eV. rev-vdW-DF2 made the structures, from the proposals of the learned potential PET-MAD. RPBE, BEEF-vdW and r²SCAN+rVV10 are single points on those, with all lengths scaled to each one's own lattice. The face is an ideal one, in a small cell with no other defect, and energies are electronic unless they say otherwise. The slab is Mo39, 9.9 Å thick with its lowest 12 atoms held, in a cell of 0.56 nm² by 23.6 Å. Its k-mesh is 3×3 for structures and 4×5 shifted for energies, which are extrapolated from a Gaussian smearing of 0.2 eV, and have a dipole correction. The slab's runs have no spin, and each state was tested for a magnet from one start in rev-vdW-DF2. Against rev-vdW-DF2's, lengths are +0.9% in RPBE, +0.6% in BEEF-vdW, +0.0% in r²SCAN+rVV10. The guest is counted from solid Pd, and the atom that it replaces from solid Mo.", "search": "One Mo atom was replaced in each of 4 of its planes. At each site, PET-MAD relaxed 32 starts up to 1.5 Å off the site, and DFT the lowest one or two that stayed within 2.4 Å of it and left the other atoms on theirs. Any structure in which whole planes of the film had slid was set aside, even if lower, since these values are for the unfaulted film. The guest may be lower between the atoms, on top of the face, or where a neighbour has filled the site, none of which is sought here, and nor is any barrier.", "known_errors": ["Our check against measurements, mostly quoted ones, had only lone atoms in pure metals, with no halogen and only two on a lattice site. It added the interstitials' zero-point energies. For the deepest H's energy against the enthalpy of solution in the bulk, in 14 cases (H), rev-vdW-DF2 was off by a mean 0.11 eV (24% of their mean size), and by 21% in the changes between them, which met our mark. The first figure is 42% in RPBE, 52% in BEEF-vdW and 23% in r²SCAN+rVV10. For the face's state against the deepest, beside the enthalpy of segregation, in 15 cases (C, S, Si and H), rev-vdW-DF2 was off by a mean 0.29 eV (23% of their mean size), and by 56% in the changes between them, which missed our mark. The first figure is 25% in RPBE, 25% in BEEF-vdW and 30% in r²SCAN+rVV10. Those on a lattice site were off by 0.70 eV (50%) and 0.75 eV (79%), against measurements that we had marked beforehand as weak.", "In random samples, the differences between a case's states and tops moved by a mean 0.01 eV (1% of their mean size) and at most 0.10 eV, in 174 cases, with two more k-points each way in rev-vdW-DF2. Lone atoms' formation energies then moved by a mean 0.01 eV (1% of their mean size) and at most 0.14 eV, in 171 cases. The Bader charges' grid wasn't tested.", "Our DFT code, a second code with its own datasets, differed on the energies between states and tops by a mean 0.02 eV (1% of their mean size) and at most 0.14 eV, in 122 cases, and in r²SCAN+rVV10 by a mean 0.02 eV (1% of their mean size) and at most 0.15 eV, in 122 cases. It didn't repeat the formation energies.", "On lattice sites, a larger slab moved those differences in rev-vdW-DF2 by a mean 0.11 eV (13% of their mean size) and at most 0.53 eV, in 18 cases, and the formation energies by a mean 0.09 eV (5% of their mean size) and at most 0.59 eV, in 20 cases.", "Between the atoms, a larger slab moved those differences in rev-vdW-DF2 by a mean 0.08 eV (4% of their mean size) and at most 0.37 eV, in 9 cases, and the formation energies by a mean 0.05 eV (4% of their mean size) and at most 0.20 eV, in 9 cases.", "With three times the starts, on the same potential, 1 of 119 states and 1 of 15 tops were new or over 0.05 eV lower."], "sites": [{"site_under_the_outermost_atoms_Å": 0.0, "the_guest_lies": "in the site", "formation_energy_eV": {"rev-vdW-DF2": -0.78, "RPBE": -0.83, "BEEF-vdW": -0.83, "r²SCAN+rVV10": -0.77, "range": "0.06 eV, 7% of their mean size", "signs": "agree"}, "energy_over_that_at_4.0_Å_eV": {"rev-vdW-DF2": -1.57, "RPBE": -1.67, "BEEF-vdW": -1.72, "r²SCAN+rVV10": -1.67, "range": "0.15 eV, 9% of their mean size", "signs": "agree"}, "in_rev-vdW-DF2": {"move_off_the_site_Å": 0.1, "height_over_the_clean_face's_outermost_atoms_Å": 0.08, "nearest_neighbours_Å": {"Mo": [2.64, 2.73, 2.78, 2.79, 2.86, 3.02, 3.06, 3.08]}, "bader_charge_e": -0.73, "largest_move_of_a_film_atom_Å": 0.1, "it_and_its_neighbours_Å": "Pd 0.00 0.00 0.08; Mo -0.84 -0.49 -2.38; Mo 1.00 2.01 -1.47; Mo -2.78 0.00 0.02; Mo 0.97 -2.47 -0.77; Mo 2.86 -0.03 0.01; Mo -1.75 1.92 -1.46; Mo 1.88 -0.46 -2.30; Mo -1.77 -2.38 -0.76"}}, {"site_under_the_outermost_atoms_Å": 0.7, "the_guest_lies": "in the site", "formation_energy_eV": {"rev-vdW-DF2": -0.21, "RPBE": -0.21, "BEEF-vdW": -0.21, "r²SCAN+rVV10": -0.13, "range": "0.08 eV, 42% of their mean size", "signs": "agree"}, "energy_over_that_at_4.0_Å_eV": {"rev-vdW-DF2": -1.0, "RPBE": -1.05, "BEEF-vdW": -1.09, "r²SCAN+rVV10": -1.04, "range": "0.09 eV, 9% of their mean size", "signs": "agree"}, "in_rev-vdW-DF2": {"move_off_the_site_Å": 0.05, "height_over_the_clean_face's_outermost_atoms_Å": -0.71, "nearest_neighbours_Å": {"Mo": [2.66, 2.76, 2.76, 2.78, 2.78, 2.83, 3.01, 3.05, 3.14, 3.15]}, "bader_charge_e": -0.75, "largest_move_of_a_film_atom_Å": 0.13, "it_and_its_neighbours_Å": "Pd 0.00 0.00 -0.71; Mo -0.78 -0.49 -3.21; Mo 1.02 -2.45 -1.47; Mo -2.76 0.04 -0.72; Mo -0.88 2.53 0.01; Mo 1.06 1.99 -2.33; Mo 2.83 -0.02 -0.73; Mo -1.67 1.93 -2.31; Mo -1.73 -2.39 -1.46; Mo 1.94 -0.45 -3.14; Mo 1.92 2.41 -0.04"}}, {"site_under_the_outermost_atoms_Å": 2.3, "the_guest_lies": "in the site", "formation_energy_eV": {"rev-vdW-DF2": 1.13, "RPBE": 1.19, "BEEF-vdW": 1.22, "r²SCAN+rVV10": 1.28, "range": "0.15 eV, 12% of their mean size", "signs": "agree"}, "energy_over_that_at_4.0_Å_eV": {"rev-vdW-DF2": 0.35, "RPBE": 0.35, "BEEF-vdW": 0.33, "r²SCAN+rVV10": 0.37, "range": "0.04 eV, 11% of their mean size", "signs": "agree"}, "in_rev-vdW-DF2": {"move_off_the_site_Å": 0.1, "height_over_the_clean_face's_outermost_atoms_Å": -2.42, "nearest_neighbours_Å": {"Mo": [2.71, 2.72, 2.74, 2.74, 2.75, 2.75, 2.79, 2.83, 2.98, 3.04, 3.05, 3.05, 3.09, 3.1]}, "bader_charge_e": -0.73, "largest_move_of_a_film_atom_Å": 0.16, "it_and_its_neighbours_Å": "Pd 0.00 0.00 -2.42; Mo -0.95 -0.51 -4.90; Mo 0.92 1.98 -4.04; Mo 2.74 -0.01 -2.32; Mo 0.96 0.49 0.10; Mo 0.92 -2.48 -3.16; Mo -2.75 -0.02 -2.31; Mo -0.97 2.43 -1.44; Mo -1.05 -2.00 -0.71; Mo 1.67 -1.85 -0.79; Mo 1.78 -0.49 -4.83; Mo -1.80 1.90 -3.98; Mo -1.86 0.44 -0.04; Mo -1.80 -2.41 -3.14; Mo 1.75 2.37 -1.46"}}, {"site_under_the_outermost_atoms_Å": 4.0, "the_guest_lies": "in the site", "formation_energy_eV": {"rev-vdW-DF2": 0.79, "RPBE": 0.84, "BEEF-vdW": 0.89, "r²SCAN+rVV10": 0.91, "range": "0.12 eV, 14% of their mean size", "signs": "agree"}, "in_rev-vdW-DF2": {"move_off_the_site_Å": 0.06, "height_over_the_clean_face's_outermost_atoms_Å": -3.96, "nearest_neighbours_Å": {"Mo": [2.73, 2.77, 2.77, 2.77, 2.77, 2.77, 2.79, 2.85, 3.03, 3.05, 3.14, 3.15, 3.17, 3.18]}, "bader_charge_e": -0.81, "largest_move_of_a_film_atom_Å": 0.09, "it_and_its_neighbours_Å": "Pd 0.00 0.00 -3.96; Mo 2.73 -0.01 -4.01; Mo 0.86 0.51 -1.38; Mo -0.98 2.46 -3.14; Mo -0.99 -2.00 -2.31; Mo 0.85 1.96 -5.72; Mo 0.85 -2.48 -4.88; Mo -2.79 0.00 -4.00; Mo -1.00 -0.51 -6.59; Mo 1.73 -1.90 -2.36; Mo 1.74 2.37 -3.17; Mo -1.89 0.46 -1.50; Mo 1.72 -0.50 -6.55; Mo -1.87 1.89 -5.68; Mo -1.87 -2.42 -4.84"}}], "run_times": ["rev-vdW-DF2 single points on a crystal at several volumes in VASP, 2 runs (1 atoms): 353 to 374 s each on 16 vCPUs (AMD EPYC).", "RPBE single points on a crystal at several volumes in VASP, 2 runs (1 atoms): 25 s each on 16 vCPUs (AMD EPYC).", "BEEF-vdW single points on a crystal at several volumes in VASP, 2 runs (1 atoms): 225 to 420 s each on 16 vCPUs (AMD EPYC, Intel Xeon).", "r²SCAN+rVV10 single points on a crystal at several volumes in VASP, 2 runs (1 atoms): 84 to 94 s each on 16 vCPUs (AMD EPYC).", "a search with the learned potential PET-MAD, 5 runs (39 atoms): 32 to 51 s each on 16 vCPUs (AMD EPYC).", "rev-vdW-DF2 relaxation of a slab in VASP, with the learned potential PET-MAD choosing the steps, 6 runs (39 atoms): 555 to 871 s each on 16 vCPUs (AMD EPYC, Intel Xeon).", "rev-vdW-DF2 single point on a slab in VASP, with Bader's charges by critic2, 5 runs (39 atoms): 407 to 715 s each on 16 vCPUs (AMD EPYC, Intel Xeon).", "RPBE, BEEF-vdW and r²SCAN+rVV10 single points on a slab in VASP, 5 runs (39 atoms): 1,749 to 3,436 s each on 16 vCPUs (AMD EPYC).", "rev-vdW-DF2 test for spin in VASP, 5 runs (39 atoms): 1,044 to 4,624 s each on 16 vCPUs (AMD EPYC, Intel Xeon)."]}